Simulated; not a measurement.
{"formula": "Ca2EuV2O8", "space_group": "R-3m", "property": "magnetic ground state among collinear orders", "method": {"name": "r²SCAN", "program": "dft", "known_error": "On compounds whose moments are Eu's in our tests, it told rightly whether a magnet has a net moment or is an antiferromagnet in 40 of 65, gave a net moment to 25 of the 51 antiferromagnets, and gave moments to all 6 that have no magnetic order. Its competing phases and elements may have used any of our builds. Put on one zero, their energies agreed within 0.13 meV per atom in nine of ten, but about one magnetic run in fifty ended in another state."}, "notes": ["The moments are spins alone, and a site's is that within a sphere whose radius is about 0.4 of its atom's shortest bond.", "r²SCAN can make the volume of a compound of divalent Eu 5% too small.", "r²SCAN puts europium's filled 4f states too high, so the real gap may be much wider than r²SCAN's."], "caution": "Some of these results are doubtful; see the notes after them.", "structure": {"cell": {"a": 5.523, "c": 19.133}, "sites": [["Ca", "6c", 0, 0, 0.1981], ["Eu", "3a", 0, 0, 0], ["V", "6c", 0, 0, 0.4057], ["O", "6c", 0, 0, 0.3165], ["O", "18h", 0.1647, 0.8353, 0.1028]], "relaxed_in": "r²SCAN", "starting_structure": "a calculated one from the Open Quantum Materials Database"}, "values": {"magnetic_order": "ferromagnetic", "kind_of_order_is_decided_in_this_method": false, "net_moment_μB_per_formula_unit": 7.0, "magnetisation_T": 0.48, "site_moments_μB": {"Eu": 6.63, "V": 0.08}, "list_of_orders": [{"order": "parallel spins", "energy_meV_per_magnetic_atom": 0}, {"order": "spins opposed in none of the Eu–Eu pairs at 5.52 Å and all at 7.13 Å", "energy_meV_per_magnetic_atom": 0.2}, {"order": "spins opposed in 1/3 of the Eu–Eu pairs at 5.52 Å and 2/3 at 7.13 Å", "energy_meV_per_magnetic_atom": 3.0}, {"order": "spins opposed in 2/3 of the Eu–Eu pairs at 5.52 Å and 1/3 at 7.13 Å", "energy_meV_per_magnetic_atom": 5.8}]}, "ground_state": {"method": "r²SCAN", "program": "dft", "energy_above_hull_meV_per_atom": 9}, "notes_on_the_results": {"notes": ["By their coarse meshes of k-points, the list's energies can be several meV off.", "The magnetic order is undecided, since the lowest states are too close to rank with confidence. One of them has opposed spins and no net moment, and the values are for another.", "This is the lowest state found from five collinear starts. The list's distances and energies, per Eu, are from rougher runs with fewer k-points, on the structure relaxed from parallel spins. With the full k-points, and relaxed only where that promised a gain, the best other state lies 0.1 meV per Eu higher. The gap depends on the order: in r²SCAN and on the same k-points, another state, with opposed spins and no net moment, has a gap that is 0.07 eV wider. The list leaves out further states, from +5.8 up."]}}